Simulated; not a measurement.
{"formula": "TlYV2O8", "space_group": "I-4m2", "property": "effective masses", "method": {"name": "r²SCAN without spin–orbit coupling or phonons, as the bare bands' conductivity masses, averaged over each edge's carriers at 300 K", "program": "The DFT code and BoltzTraP2 26.3.1", "known_error": "We have no test on bands as narrow as its holes', whose masses depend strongly on the functional, and whose real carriers often hop as small polarons, while in our tests the electrons' masses of 12 semiconductors were 8% off HSE06's."}, "notes": ["A carrier's mass is the harmonic mean over directions.", "The distance to the next band is the least at one k-point, among the states within 0.1 eV of the edge.", "The remaining notes are on the crystal's structure and ground state.", "In our tests on thirteen oxides of pentavalent V, the gap in r²SCAN was from 13% narrower than the measured one to 30% wider, and more often wider."], "values": {"electron_mass_mₑ": 1.5, "electron_masses_by_direction_mₑ": {"in the ab plane": 2.1, "along c": 0.91}, "electron_density_of_states_mass_mₑ": 1.5, "effective_density_of_conduction_states_at_300_K_per_cm3": 4.6e+19, "conduction_bottom_at": "Γ", "distance_to_the_next_conduction_band_eV": 1.33, "hole_mass_mₑ": 4.3, "hole_masses_by_direction_mₑ": {"in the ab plane": 3.7, "along c": 6.2}, "hole_density_of_states_mass_mₑ": 4.3, "effective_density_of_valence_states_at_300_K_per_cm3": 2.3e+20, "valence_top_at": "Γ", "distance_to_the_next_valence_band_eV": 0.15}, "structure": {"cell": {"a": 7.065, "c": 6.347}, "sites": [["Tl", "2a", 0, 0, 0], ["Y", "2c", 0, 0.5, 0.25], ["V", "2b", 0, 0, 0.5], ["V", "2d", 0, 0.5, 0.75], ["O", "8i", 0.1889, 0, 0.6676], ["O", "8i", 0.3143, 0, 0.0768]], "relaxed_in": "r²SCAN", "starting_structure": "a calculated one from the Alexandria database"}, "ground_state": {"method": "r²SCAN", "program": "dft", "energy_above_hull_meV_per_atom": 32, "magnetic_order": "none"}, "run_times": {"this_property": ["r²SCAN single point with band energies, 2 runs (12 atoms, 4×4×4 k-mesh): 17 s (bands at 40 k-points) and 21 s (bands at 42 k-points) on 4 vCPUs (Intel Xeon).", "r²SCAN single point with band energies, 3 runs (12 atoms, 4×4×4 k-mesh): from 14 s (bands at 320 k-points) to 19 s (bands at 173 k-points) on 16 vCPUs (Intel Xeon), summing to 49 s.", "BoltzTraP2, band interpolation and Boltzmann transport (12 atoms, 4 bands, 227 irreducible k-points): 4 s on 4 vCPUs (AMD EPYC).", "Together these used 16 vCPU-minutes."]}}